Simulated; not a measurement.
{"formula": "TaFe2Zn", "space_group": "Fm-3m", "property": "orbital make-up of the electronic states", "method": {"name": "r²SCAN, with Löwdin's projections of the states", "program": "our DFT code", "known_error": "In our tests on 61 crystals, our DFT code and VASP agreed within 0.05 eV on a centre and 1 point on a share nine times in ten, but another choice of orbitals often changes a share by 10 to 60% of itself, and typically moves a centre by 0.1 eV, or by 0.3 for an early metal's d and 0.7 for a metal's p."}, "notes": ["Our DFT code projects the states on free atoms' orbitals, made orthogonal by Löwdin's method, and our own script averages over energy, so counts and shares are approximate.", "A shell's centre is the mean energy of the middle 80% of its filled states, over all its element's atoms, and its marks are the means around their 10% and 90% points. Its count includes its share of the bonds, so a formally empty shell has one too.", "In our tests against measurement (in arXiv:1505.05245 and arXiv:2007.11150), r²SCAN put the d states of Zn and Cd 1.6 to 3.2 eV too high.", "Energies are from the Fermi level, and states are counted down to −12 eV, or −17 for Ta 5d and Zn 3d. A shell may have gaps between its marks, so its centre is a mean and needn't be a level. Weight in a distant band can pull a mark far out, and the centre too.", "Densities of states are of both spins, and are converged to about 5%, except beside narrow peaks and in dips. Those at the Fermi level are averaged over about 0.1 eV, so beside a steep edge they take in its tail.", "The rest of the states lies in shells that aren't named, such as most elements' outer s, or in no orbital, as between the atoms. Most metals' empty p shells aren't projected on, so their neighbours' counts and shares take in part of that weight.", "These states are calculated without spin–orbit coupling, which would split Ta 5d.", "The remaining notes are on the crystal's structure and ground state.", "r²SCAN puts the magnetic metals Cr, Fe and Co too low in energy beside many of their compounds, so one that has been made can seem unstable, most of all where that element is among its competing phases.", "r²SCAN can give a metal moments that are too large, or that the real one lacks, and can choose the wrong order."], "caution": "The crystal's structure or ground state is in some doubt; see the notes after the results.", "structure": {"cell": {"a": 5.991}, "sites": [["Ta", "4a", 0, 0, 0], ["Fe", "8c", 0.25, 0.25, 0.25], ["Zn", "4b", 0.5, 0.5, 0.5]], "relaxed_in": "r²SCAN", "starting_structure": "a calculated one from the Alexandria database"}, "values": {"filled_shells": {"Ta 5d": {"electrons_per_atom": 4.4, "centre_eV": -2.15, "lower_mark_eV": -5.0, "upper_mark_eV": -0.5}, "Fe 3d": {"electrons_per_atom": 6.8, "centre_eV": -2.02, "lower_mark_eV": -3.7, "upper_mark_eV": -0.4}, "Zn 3d": {"electrons_per_atom": 9.9, "centre_eV": -6.98, "lower_mark_eV": -7.1, "upper_mark_eV": -6.6}}, "states_at_the_fermi_level_per_eV_per_atom": 1.15, "mean_states_per_eV_per_atom_in_ranges_from_the_fermi_level": {"−1.5 to 0 eV": 1.33, "−0.3 to 0 eV": 1.15, "0 to 0.3 eV": 0.64, "0 to 1.5 eV": 0.45}, "shares_at_the_fermi_level_percent": {"Fe 3d": 69, "Ta 5d": 18, "Zn 3d": 1, "the rest": 12}, "states_at_the_fermi_level_per_eV_per_atom_of_its_element": {"Ta 5d": 0.83, "Fe 3d": 1.59, "Zn 3d": 0.024}}, "ground_state": {"method": "r²SCAN", "program": "our DFT code", "energy_above_hull_meV_per_atom": 162, "magnetic_order": "antiferromagnetic"}, "notes_on_the_results": {"notes": ["Within 1.5 eV of the Fermi level the density of states, per eV and atom and averaged over about 0.1 eV, is highest (1.79) at −1.05 eV. It stays above half of that from −1.33 to +0.08 eV. Within 1.5 eV of the Fermi level it is lowest (0.30) at +1.00 eV.", "The remaining notes are on the crystal's structure and ground state.", "In its magnetic order, a distortion strains the crystal by up to 0.3%, which is averaged out in the structure that is given."]}, "run_times": {"this_property": ["Our DFT code, r²SCAN single point with density of states (8 atoms, 486 k-points, 2,816-point k-mesh for the density of states, spin-polarised): 53 s on 16 vCPUs (Intel Xeon)."]}}